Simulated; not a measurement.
{"formula": "Rb4NpPu3O12", "space_group": "I4/mmm", "property": "orbital make-up of the electronic states", "method": {"name": "r²SCAN+U (U = 1 eV on Np and 1 eV on Pu), with Löwdin's projections of the states", "program": "dft", "known_error": "We haven't tested it with a U on an f shell, and without a U another choice of orbitals often changes a share by 10 to 60% of itself, and typically moves a centre by 0.1 eV, or by 0.3 for an early metal's d and 0.7 for a metal's p."}, "notes": ["The DFT code projects the states on free atoms' orbitals, made orthogonal by Löwdin's method, and our own script averages over energy, so counts and shares are approximate.", "A shell's centre is the mean energy of the middle 80% of its filled states, over all its element's atoms, and its marks are the means around their 10% and 90% points. Its count includes its share of the bonds, so a formally empty shell has one too.", "What a shell has below the lowest energy that is counted, as in the 2s bands of N, O and F, is left out, so its count can be short.", "Energies are from the valence-band top, and states are counted down to −12 eV, or −17 for Rb 4p. A shell may have gaps between its marks, so its centre is a mean and needn't be a level. Weight in a distant band can pull a mark far out, and the centre too.", "The U lowers the filled states of the shell that it acts on and raises the empty ones, so these figures depend on its size.", "In reality the 5f states of Np and Pu are much changed by spin–orbit coupling and by correlation, which are left out, so their figures are only a rough guide.", "The shares of the highest filled and the lowest empty state are means over any states that are degenerate with them. Those within 0.3 eV can differ, since a flatter band nearby can outweigh that state.", "The rest of the states lies in shells that aren't named, such as most elements' outer s, or in no orbital, as between the atoms. Most metals' empty p shells aren't projected on, so their neighbours' counts and shares take in part of that weight.", "The d shells of Np and Pu are wide enough to take in part of the neighbours' states, so their weight in the filled states can be too high.", "These states are calculated without spin–orbit coupling, which would split Rb 4p.", "The remaining notes are on the crystal's structure and ground state.", "The ground state's moments on neptunium and plutonium are the spins alone, without the orbital moments that spin–orbit coupling brings. The real moments on neptunium and plutonium, and their order, may be quite different, or they may vanish.", "With spin–orbit coupling a gap in r²SCAN+U is usually too narrow, so it needn't be nearer the real one than the gap without.", "r²SCAN+U can choose the wrong magnetic order, or give one to a crystal that really has none.", "With a U, an order of the f orbitals can distort a crystal far more than it really does."], "caution": "The crystal's structure or ground state is in some doubt; see the notes after the results.", "structure": {"cell": {"a": 8.624, "c": 8.617}, "sites": [["Rb", "8f", 0.25, 0.25, 0.25], ["Np", "2a", 0, 0, 0], ["Pu", "2b", 0, 0, 0.5], ["Pu", "4c", 0, 0.5, 0], ["O", "4d", 0, 0.5, 0.25], ["O", "4e", 0, 0, 0.2406], ["O", "8i", 0.2408, 0, 0], ["O", "8j", 0.2412, 0.5, 0]], "relaxed_in": "r²SCAN+U (U = 1 eV on Np and 1 eV on Pu)", "starting_structure": "a calculated one from the Alexandria database"}, "values": {"filled_shells": {"Rb 4p": {"electrons_per_atom": 5.9, "centre_eV": -9.07, "lower_mark_eV": -9.2, "upper_mark_eV": -8.6}, "Np 6d": {"electrons_per_atom": 1.7, "centre_eV": -3.2, "lower_mark_eV": -5.5, "upper_mark_eV": -2.1}, "Np 5f": {"electrons_per_atom": 3.5, "centre_eV": -1.68, "lower_mark_eV": -2.9, "upper_mark_eV": -0.7}, "Pu 6d": {"electrons_per_atom": 1.5, "centre_eV": -3.03, "lower_mark_eV": -6.1, "upper_mark_eV": -1.7}, "Pu 5f": {"electrons_per_atom": 4.7, "centre_eV": -1.55, "lower_mark_eV": -2.9, "upper_mark_eV": -0.2}, "O 2p": {"electrons_per_atom": 4.7, "centre_eV": -2.13, "lower_mark_eV": -3.6, "upper_mark_eV": -0.7}}, "shares_within_0.3_eV_of_the_valence_band_top_percent": {"Pu 5f": 51, "O 2p": 43, "Np 5f": 1, "Pu 6d": 1, "the rest": 3}, "shares_within_0.3_eV_of_the_conduction_band_bottom_percent": {"Pu 5f": 84, "O 2p": 8, "Np 5f": 4, "Pu 6d": 1, "the rest": 3}, "shares_of_the_highest_filled_state_percent": {"Pu 5f": 53, "O 2p": 43, "the rest": 3}, "shares_of_the_lowest_empty_state_percent": {"Pu 5f": 88, "O 2p": 5, "Np 5f": 4, "the rest": 3}}, "ground_state": {"method": "r²SCAN+U", "program": "dft", "energy_above_hull_meV_per_atom": 52, "magnetic_order": "antiferromagnetic"}, "notes_on_the_results": {"notes": ["The highest energy at which Rb 4p holds most of the states is −8.91 eV, and the next band begins 4.45 eV above that.", "The remaining notes are on the crystal's structure and ground state.", "The crystal's relaxation began in space group Im-3m with 20 atoms in the primitive cell, and didn't keep that symmetry.", "In rougher runs, whose k-points may differ, another magnetic order lies only 0.7 meV per Np or Pu atom above the one that is given, and has a gap in r²SCAN+U that is about 0.4 eV narrower.", "The electrons with a U may settle in several states, and this is the lowest that a search found in this cell.", "The ground state's band edges weren't searched for again with spin–orbit coupling, so its gap with that may be too wide."]}, "run_times": {"this_property": ["r²SCAN+U single point with density of states (40 atoms, 3×3×3 k-mesh, 7×7×7 k-mesh for the density of states, spin-polarised): 4.7 min on 16 vCPUs (Intel Xeon)."]}}